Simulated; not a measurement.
{"formula": "Ca2Au3Zn6", "space_group": "P-62m", "property": "electric field gradients and quadrupole couplings", "method": {"name": "r²SCAN", "program": "dft", "known_error": "These runs use's own PAW data, which differ from the ground state's."}, "notes": ["The gradients are for atoms at rest. Vzz is the tensor's principal value of largest size. A coupling is the size of eQVzz/h, for the isotope's tabulated quadrupole moment Q (Stone, IAEA, INDC(NDS)-0833, 2021). A site's number counts its element's sites in the structure's order.", "Spin–orbit coupling is left out, which can move the gradients at and beside Au. In our tests it moved some heavy elements' by next to nothing, and Bi's in Bi₂Se₃ by over half."], "caution": "Some of these results are doubtful; see the notes after them.", "values": {"sites": {"Ca": {"Vzz_1e21_V_per_m2": -0.54, "asymmetry": 0.0, "isotope": "43Ca", "quadrupole_coupling_size_MHz": 0.536, "highest_NQR_line_MHz": 0.115}, "Au": {"Vzz_1e21_V_per_m2": -20.4, "asymmetry": 0.71, "Vzz_axis": "at right angles to c (towards a neighbouring Zn)", "isotope": "197Au", "quadrupole_coupling_size_MHz": 270, "highest_NQR_line_MHz": 146}, "Zn1": {"Vzz_1e21_V_per_m2": 3.06, "asymmetry": 0.8, "isotope": "67Zn", "quadrupole_coupling_size_MHz": 9.01, "highest_NQR_line_MHz": 2.46}, "Zn2": {"Vzz_1e21_V_per_m2": 3.72, "asymmetry": 0.15, "isotope": "67Zn", "quadrupole_coupling_size_MHz": 11.0, "highest_NQR_line_MHz": 3.28}}}, "structure": {"cell": {"a": 7.795, "c": 4.023}, "sites": [["Ca", "2c", "1/3", "2/3", 0], ["Au", "3g", 0.3939, 0, 0.5], ["Zn", "3f", 0.1867, 0, 0], ["Zn", "3g", 0.7228, 0, 0.5]], "relaxed_in": "r²SCAN", "starting_structure": "a calculated one from the Alexandria database"}, "ground_state": {"method": "r²SCAN", "program": "dft", "energy_above_hull_meV_per_atom": 44, "magnetic_order": "none"}, "notes_on_the_results": {"notes": ["At Au, a coarser mesh of k-points changes the gradient by 6%.", "By Löwdin's projections in the DFT code, Au's d orbitals hold 9.75 electrons, and dxy + dx²−y² − (dxz + dyz)/2 − dz² is +0.01, with z along the axis of Vzz. These counts move charge from anions to cations, so they compare only between sites with like neighbours, and to about 0.03 electron. A positive imbalance makes Vzz more positive, but uneven p orbitals, which aren't counted, often outweigh it.", "The gradient at Au is less sure than the known error says. Those of linear gold(I) were 11 to 38% too small, and those of square-planar gold(III) up to 1.9 mm/s off, most of all where the measured one is near zero.", "At Ca, Zn1 and Zn2, a coarser mesh of k-points may change the gradient by up to a quarter, or by 0.04 × 10²¹ V/m² where it is small.", "Where the asymmetry is near 1, Vzz's sign and axis say little."]}, "run_times": {"this_property": ["r²SCAN single point with electric field gradients (11 atoms, 1,024 k-points): 37 s on 4 vCPUs (Intel Xeon).", "r²SCAN single point with electric field gradients on a coarser k-mesh as a check (11 atoms, 588 k-points): 77 s on 4 vCPUs (Intel Xeon).", "r²SCAN single point (11 atoms, 588 k-points): 44 s on 4 vCPUs (AMD EPYC).", "Together these used 11 vCPU-minutes."]}}